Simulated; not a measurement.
{"formula": "BaHgSn", "space_group": "P6_3/mmc", "property": "electric field gradients and quadrupole couplings", "method": {"name": "r²SCAN", "program": "dft", "known_error": "These runs use's own PAW data, which differ from the ground state's."}, "notes": ["The gradients are for atoms at rest. Vzz is the tensor's principal value of largest size. A coupling is the size of eQVzz/h, for the isotope's tabulated quadrupole moment Q (Stone, IAEA, INDC(NDS)-0833, 2021).", "Spin–orbit coupling is left out, which can move the gradients at and beside Hg and Sn. In our tests it moved some heavy elements' by next to nothing, and Bi's in Bi₂Se₃ by over half.", "We haven't compared a gradient at Hg with measurement, so the known error doesn't cover it."], "caution": "Some of these results are doubtful; see the notes after them.", "values": {"sites": {"Ba": {"Vzz_1e21_V_per_m2": 0.45, "asymmetry": 0.0, "isotope": "137Ba", "quadrupole_coupling_size_MHz": 2.54, "highest_NQR_line_MHz": 1.27}, "Hg": {"Vzz_1e21_V_per_m2": 43.7, "asymmetry": 0.0, "Vzz_axis": "along c", "isotope": "201Hg", "quadrupole_coupling_size_MHz": 409, "highest_NQR_line_MHz": 205}, "Sn": {"Vzz_1e21_V_per_m2": -18.5, "asymmetry": 0.0}}}, "structure": {"cell": {"a": 4.944, "c": 9.69}, "sites": [["Ba", "2a", 0, 0, 0], ["Hg", "2c", "1/3", "2/3", 0.25], ["Sn", "2d", "1/3", "2/3", 0.75]], "relaxed_in": "r²SCAN", "starting_structure": "a measured one from the Crystallography Open Database"}, "ground_state": {"method": "r²SCAN", "program": "dft", "energy_above_hull_meV_per_atom": 0, "magnetic_order": "none"}, "notes_on_the_results": {"notes": ["At Ba and Sn, a coarser mesh of k-points may change the gradient by up to a quarter, or by 0.04 × 10²¹ V/m² where it is small."]}, "run_times": {"this_property": ["r²SCAN single point with electric field gradients (6 atoms, 2,601 k-points): 46 s on 4 vCPUs (Intel Xeon).", "r²SCAN single point with electric field gradients on a coarser k-mesh as a check (6 atoms, 1,183 k-points): 27 s on 4 vCPUs (Intel Xeon).", "Together these used 4.9 vCPU-minutes."]}}